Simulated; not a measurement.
{"formula": "Ca2MgS3", "space_group": "P-3m1", "property": "electronic permittivity and Born charges", "method": {"name": "HSE06 perturbation theory, with the ions held, on the structure from r²SCAN", "program": "dft", "known_error": "In our tests of HSE06 on 19 crystals without moments, the electronic permittivity was typically 2% from the measured one, and at worst 35% too low."}, "notes": ["The indices and the reflectance, at normal incidence, hold well below the gap and above the vibrations, and the polarisability is by Clausius and Mossotti's relation. A single permittivity is a mean over directions, and the single index and the reflectance follow from the mean electronic permittivity. The principal indices are listed lowest first, and the birefringence is their spread.", "Tensors have x along a and y in the plane of a and b, and a Born tensor is that of the atom at its site's listed position, with a row for each direction of the field. An element's sites are numbered in the structure's order.", "The structure's stability wasn't tested in HSE06.", "The remaining notes are on the crystal's structure and ground state.", "The gap in r²SCAN is typically 20 to 30% too narrow, by our tests."], "caution": "Some of these results are doubtful; see the notes after them.", "values": {"electronic_permittivity": 4.66, "refractive_index": 2.16, "principal_refractive_indices": [2.157, 2.157, 2.16], "birefringence": 0.003, "reflectance_below_the_gap": 0.134, "electronic_polarisability_Å3_per_formula_unit": 16.7, "electronic_permittivity_tensor": [[4.65, 0, 0], [0, 4.65, 0], [0, 0, 4.66]], "born_charges_e": [{"site": "Ca", "mean": 2.32, "tensor": [[2.28, 0, 0], [0, 2.28, 0], [0, 0, 2.41]]}, {"site": "Mg", "mean": 2.35, "tensor": [[2.43, 0, 0], [0, 2.43, 0], [0, 0, 2.18]]}, {"site": "S1", "mean": -2.32, "tensor": [[-2.27, 0, 0], [0, -2.27, 0], [0, 0, -2.42]]}, {"site": "S2", "mean": -2.34, "tensor": [[-2.36, 0, 0], [0, -2.36, 0], [0, 0, -2.29]]}]}, "structure": {"cell": {"a": 3.913, "c": 9.589}, "sites": [["Ca", "2d", "1/3", "2/3", 0.3252], ["Mg", "1a", 0, 0, 0], ["S", "1b", 0, 0, 0.5], ["S", "2d", "1/3", "2/3", 0.8507]], "relaxed_in": "r²SCAN", "starting_structure": "a calculated one from the Open Quantum Materials Database"}, "ground_state": {"method": "r²SCAN", "program": "dft", "energy_above_hull_meV_per_atom": 26, "magnetic_order": "none"}, "notes_on_the_results": {"notes": ["Those differ slightly, which adds to the error of any difference between the runs, and can by itself fail a check.", "The field's first k-mesh was too coarse, so HSE06's response is from a finer one."]}, "run_times": {"this_property": ["HSE06 single point (6 atoms, 36 k-points): 11 s on 16 vCPUs (Intel Xeon).", "HSE06 DFPT permittivity and Born charges with their ground state (6 atoms, 36 k-points): 93 s on 16 vCPUs (AMD EPYC).", "HSE06 DFPT permittivity and Born charges with their ground state (6 atoms, 72 k-points, further k-points of its own for the field's response): 82 s on 16 vCPUs (Intel Xeon).", "Together these used 50 vCPU-minutes."]}}